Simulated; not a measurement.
{"formula": "BiCu3O2(SeO3)2Br", "space_group": "Pmmn", "property": "magnetic ordering temperature, exchange couplings and magnons", "method": {"name": "r²SCAN+U+rVV10 (U = 3 eV on Cu) fit to collinear orders' energies, with a classical Monte Carlo", "program": "The DFT code and UppASD 6.0.2", "known_error": "Our tests had too few crystals with such spins to give its error."}, "notes": ["These values belong to the calculated collinear order, which may well not be the real one, and another order would have others.", "The couplings are from the energies of collinear orders, with the relaxed crystal held. 15 runs were made, in cells of up to 60 atoms. The k-meshes have 12 to 24 points.", "Without a U, this fit gave KCuF₃ five times its measured temperature, so with spins on Cu its temperatures may be far too high.", "The Curie–Weiss temperature is much rougher than an ordering temperature, and can have the wrong sign where couplings compete.", "A coupling's neighbours are the number of such pairs that an atom of its first site has, on average.", "With the same couplings, quantum spins S would have mean-field and Curie–Weiss temperatures (S + 1)/S times as large as these classical ones.", "With a U the couplings and magnons may still be too strong. Classical spins order too low, which can hide that in the temperature.", "An element's sites are numbered as they come in the structure.", "The values leave out spin–orbit coupling.", "The remaining notes are on the crystal's structure and ground state.", "In our tests on ten oxides and oxychlorides of divalent Cu, the gap in r²SCAN with a U missed measured ones by 0.4 eV on average, and was from 1.0 too narrow to 0.4 too wide.", "r²SCAN+U+rVV10 can choose the wrong magnetic order, or give one to a crystal that really has none.", "Where Cu is beyond divalent, the gap and the moments can be false: r²SCAN with a U gave both to LaCuO₃, whose films are paramagnetic metals (Wang et al., arXiv:2504.07369, 2025)."], "caution": "Some of these results are doubtful; see the notes after them.", "values": {"curie_temperature_K": null, "mean_field_temperature_K": 55, "curie_weiss_temperature_K": 55, "model_keeps_the_order": true, "magnon_bandwidth_meV": null, "mean_spins_with_what_they_induce_μB": {"Cu1": 1.0, "Cu2": 1.0}, "chief_couplings": [{"pair": "Cu2–Cu2", "distance_Å": 3.16, "neighbours": 2, "J_meV": 4.81}, {"pair": "Cu2–Cu2", "distance_Å": 4.83, "neighbours": 2, "J_meV": -2.14}, {"pair": "Cu2–Cu2", "distance_Å": 5.77, "neighbours": 2, "J_meV": 0.11}, {"pair": "Cu1–Cu2", "distance_Å": 3.25, "neighbours": 4, "J_meV": 4.13}, {"pair": "Cu1–Cu2", "distance_Å": 5.53, "neighbours": 4, "J_meV": -0.13}, {"pair": "Cu1–Cu2", "distance_Å": 6.42, "neighbours": 4, "J_meV": 0.03}, {"pair": "Cu1–Cu1", "distance_Å": 6.33, "neighbours": 2, "J_meV": -0.28}]}, "structure": {"origin_choice": 2, "cell": {"a": 6.326, "b": 9.66, "c": 7.231}, "sites": [["Bi", "2a", 0.25, 0.25, 0.2455], ["Cu", "2a", 0.25, 0.25, 0.793], ["Cu", "4c", 0, 0, 0], ["Se", "4e", 0.25, 0.5562, 0.6068], ["Br", "2b", 0.25, 0.75, 0.1522], ["O", "4e", 0.25, 0.1135, 0.9909], ["O", "4e", 0.25, 0.1178, 0.5872], ["O", "8g", 0.0398, 0.5829, 0.7522]], "relaxed_in": "r²SCAN+U+rVV10 (U = 3 eV on Cu)", "starting_structure": "a measured one from the Crystallography Open Database"}, "measured": ["The measured Néel temperature is 27.4 K (quoted by Miller et al., arXiv:1206.1610, 2012)."], "ground_state": {"method": "r²SCAN+U+rVV10", "program": "dft", "energy_above_hull_meV_per_atom": 0, "magnetic_order": "ferromagnetic", "kind_of_order_is_decided_in_this_method": false}, "notes_on_the_results": {"notes": ["They are fitted to E = −Σ J e·e over pairs of unit vectors, so a positive J favours parallel spins. There are 8 couplings, out to 6.4 Å, which take in those of longer bonds. Of the couplings, 1 is too small to tell from none, and taken as none. The fit has no separate term for one bond within that reach, at 6.33 Å, so its coupling is either missing or taken in by others. The fit misses the energies by 0.04 meV per spin, where those energies span 12 meV per spin.", "All of one atom's couplings add up to: Cu1 +15.6, Cu2 +13.6 meV.", "This order isn't quite stable in the model, but cooling it in UppASD finds nothing that is lower by a thousandth of its energy.", "In a classical Monte Carlo (UppASD) it orders at 16 K, against 55 K in mean field. In two directions or three the order has next to no stiffness against a slow twist, since its couplings are weak there, or cancel. The Monte Carlo's figure then rests on what little holds the order together, and on the shape of the sample that was simulated, so it isn't given as a value. Whether and where the real crystal orders would also depend on quantum fluctuations and on the anisotropy, which is left out.", "Since this order isn't stable in the model, it has no magnons.", "The remaining notes are on the crystal's structure and ground state.", "The magnetic order is undecided, since the lowest states are too close to rank with confidence.", "The gap depends on the order: in r²SCAN+U+rVV10 and on the same k-points, another state, with opposed spins and no net moment, has a gap that is 0.08 eV wider."]}, "run_times": {"this_property": ["r²SCAN+U+rVV10 single point, 15 runs (spin-polarised): from 14 s (30 atoms, 24 k-points) to 39 s (60 atoms, 12 k-points) on 16 vCPUs (AMD EPYC), summing to 6.6 min.", "UppASD, classical Heisenberg Monte Carlo temperature scan with the model's ground state (6 spins and 38 couplings per cell, supercells of some thousands of spins): 48 s on 16 vCPUs (AMD EPYC).", "Together these used 2.0 vCPU-hours."]}}